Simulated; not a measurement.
{"material": "amorphous Si₀.₈Be₀.₂O₁.₈ on Si", "family": "amorphous insulators on silicon, germanium and other cubic channels", "design": {"channel": "Si", "host": "Si", "guest": "Be", "share": 0.2, "nitrogen": 0}, "what": "one cell of amorphous Si₀.₈Be₀.₂O₁.₈", "formula": "Be9O81Si36", "method": "Quenched from the melt with the learned potential PET-MAD, which also gave the vibrations, and relaxed with its cell in r²SCAN (our DFT code). The gap with vibrations is from one snapshot, so its difference from the gap at rest is noisy. A gap is at Γ. It passes over one filled level for every 20 anions, and up to as many empty ones that are spread over fewer than ten atoms. The optical permittivity is from r²SCAN in VASP.", "check_against_measurements": {"summary": "This method failed its check, against internal photoemission from one group on 12 channels and photoemission from seven groups on silicon. Between channels, a change in the insulator's conduction edge over the channel's valence edge was 0.68 eV off (root mean square), where 0.5 was allowed and predicting no change gives 0.70. A change of insulator was 0.69 eV off for electrons, against 0.64, and 0.87 for holes, against 0.92. Without silica, both were about twice as far off as predicting no change. Against internal photoemission, the conduction edges of insulators other than silica lay 0.5 eV too low on silicon, on average, and 0.5 eV too high on germanium. Barriers for holes were 0.7 eV too high on average, and Al₂O₃'s and HfO₂'s on silicon 0.9 to 2.3 eV too high. Nine of the alloy channels weren't compared, SiGe among them. The channel's gap, which the barrier for electrons subtracts, is unchecked, as are the density, the permittivity and the bonds.", "properties": {}}, "caveats": ["By our own rule, a cell is partly crystallised if its cations' strongest Bragg peak is over half a perfect crystal's. Glassy ones have 0.15 to 0.4 of it, and some lie between.", "The hybrid's gaps of these glasses can miss those of real films by about 2 eV either way. Silica's is 9.9 eV against a measured 8.9 (Afanas'ev and Stesmans, 2000)."], "quench_ps": 13.8, "partly_crystallised": false, "density_g_cm3": 2.387, "optical_permittivity_zz": 2.28, "gap_ev": {"r2scan": 5.435, "hse06": 6.59, "dielectric_dependent_pbe0": 9.314, "dielectric_dependent_pbe0_with_vibrations": 9.089}, "cations": {"Be": {"anions_around": 3.0, "median_bond_angstrom": 1.56}, "Si": {"anions_around": 4.0, "median_bond_angstrom": 1.62}}, "largest_force_left_ev_angstrom": 0.035, "structure_from_learned_potential": {"lattice_angstrom": [[11.858, 0.0, 0.0], [0.0, 11.858, 0.0], [0.0, 0.0, 11.858]], "sites_fractional": [["Si", 0.0382, 0.0134, 0.0766], ["O", 0.2715, 0.9816, 0.3349], ["Si", 0.7973, 0.7442, 0.3966], ["O", 0.169, 0.9619, 0.7584], ["O", 0.3545, 0.7461, 0.182], ["O", 0.5691, 0.983, 0.9521], ["Be", 0.1409, 0.629, 0.2022], ["O", 0.2034, 0.7678, 0.6266], ["O", 0.4718, 0.6775, 0.882], ["O", 0.7849, 0.0256, 0.9018], ["Si", 0.649, 0.2659, 0.1547], ["Si", 0.4065, 0.2395, 0.1784], ["O", 0.3236, 0.1333, 0.1846], ["O", 0.648, 0.5731, 0.634], ["Si", 0.8978, 0.8739, 0.6131], ["Si", 0.7732, 0.6975, 0.9412], ["Si", 0.9714, 0.0809, 0.4882], ["O", 0.6154, 0.808, 0.6246], ["O", 0.6771, 0.0234, 0.3005], ["O", 0.3672, 0.3386, 0.2622], ["Si", 0.657, 0.9383, 0.6393], ["Si", 0.878, 0.208, 0.1127], ["O", 0.6745, 0.6025, 0.9502], ["Si", 0.6772, 0.9097, 0.231], ["O", 0.2928, 0.4388, 0.9664], ["O", 0.137, 0.7446, 0.1264], ["O", 0.2907, 0.7675, 0.9656], ["O", 0.5807, 0.0004, 0.7304], ["O", 0.2235, 0.5469, 0.1552], ["O", 0.9775, 0.8888, 0.0917], ["O", 0.2724, 0.6169, 0.8021], ["Si", 0.2637, 0.7957, 0.0941], ["O", 0.7355, 0.9201, 0.1021], ["O", 0.3294, 0.268, 0.7177], ["O", 0.7081, 0.8153, 0.9114], ["Si", 0.1911, 0.2968, 0.736], ["O", 0.2758, 0.9291, 0.1141], ["O", 0.4834, 0.515, 0.0417], ["O", 0.1192, 0.5555, 0.9562], ["O", 0.9526, 0.2712, 0.2114], ["O", 0.9642, 0.7914, 0.6941], ["Si", 0.708, 0.332, 0.3873], ["Si", 0.7142, 0.0788, 0.4199], ["O", 0.835, 0.6174, 0.3478], ["O", 0.875, 0.3631, 0.6446], ["Si", 0.6182, 0.31, 0.8962], ["Si", 0.1012, 0.5126, 0.4183], ["Si", 0.1548, 0.5482, 0.8239], ["O", 0.0078, 0.4346, 0.4747], ["Be", 0.6493, 0.4549, 0.5818], ["Be", 0.3222, 0.1631, 0.7951], ["Si", 0.1006, 0.0559, 0.832], ["O", 0.788, 0.1668, 0.7161], ["O", 0.4101, 0.4921, 0.4194], ["O", 0.8929, 0.3153, 0.0257], ["O", 0.5544, 0.7096, 0.0922], ["O", 0.6823, 0.6852, 0.4513], ["O", 0.7506, 0.1755, 0.1454], ["Be", 0.8543, 0.8443, 0.0961], ["O", 0.114, 0.0194, 0.964], ["O", 0.5896, 0.1818, 0.8632], ["Si", 0.4875, 0.7434, 0.2044], ["Be", 0.8465, 0.0887, 0.8027], ["O", 0.1809, 0.1764, 0.8162], ["O", 0.4085, 0.2903, 0.0529], ["O", 0.0593, 0.5884, 0.3051], ["Be", 0.2907, 0.271, 0.5827], ["Be", 0.0368, 0.7797, 0.0338], ["O", 0.4768, 0.6697, 0.5326], ["Si", 0.5307, 0.0614, 0.8437], ["Si", 0.4176, 0.6265, 0.4185], ["O", 0.8514, 0.068, 0.4207], ["O", 0.6564, 0.0033, 0.5184], ["O", 0.8652, 0.8052, 0.4945], ["O", 0.1139, 0.0466, 0.1851], ["Si", 0.1882, 0.4781, 0.0461], ["O", 0.6384, 0.3242, 0.0326], ["Si", 0.1902, 0.9607, 0.4429], ["O", 0.0367, 0.7732, 0.9079], ["Si", 0.2474, 0.0246, 0.2071], ["Si", 0.3324, 0.3838, 0.386], ["O", 0.662, 0.3361, 0.6192], ["O", 0.163, 0.2878, 0.6059], ["O", 0.1199, 0.6115, 0.5095], ["O", 0.5507, 0.8617, 0.2354], ["O", 0.8548, 0.6631, 0.8386], ["Si", 0.4232, 0.4065, 0.9836], ["O", 0.1353, 0.8337, 0.4323], ["Si", 0.5447, 0.6238, 0.9859], ["Be", 0.9326, 0.5654, 0.2679], ["O", 0.9764, 0.081, 0.798], ["Si", 0.6045, 0.6838, 0.5743], ["O", 0.9326, 0.0945, 0.0691], ["Si", 0.3462, 0.7232, 0.8487], ["O", 0.2642, 0.9628, 0.5623], ["O", 0.6641, 0.206, 0.4188], ["O", 0.7268, 0.3514, 0.8266], ["O", 0.0533, 0.6063, 0.7562], ["Si", 0.2491, 0.8853, 0.6798], ["O", 0.8466, 0.7244, 0.0547], ["O", 0.158, 0.4147, 0.7903], ["Si", 0.7631, 0.298, 0.7025], ["O", 0.3511, 0.2867, 0.4756], ["O", 0.4977, 0.66, 0.3117], ["O", 0.5365, 0.2017, 0.1979], ["O", 0.6644, 0.4558, 0.4414], ["Si", 0.9787, 0.7104, 0.8038], ["O", 0.7874, 0.9222, 0.6761], ["O", 0.6835, 0.3553, 0.2539], ["O", 0.3974, 0.074, 0.8343], ["Be", 0.7211, 0.5638, 0.402], ["O", 0.2981, 0.6918, 0.4198], ["O", 0.3489, 0.8302, 0.7602], ["Si", 0.9287, 0.3342, 0.5223], ["O", 0.838, 0.3338, 0.4193], ["O", 0.104, 0.3767, 0.0826], ["O", 0.5008, 0.3813, 0.8739], ["O", 0.7701, 0.8224, 0.2887], ["Si", 0.9731, 0.3781, 0.122], ["O", 0.9731, 0.9809, 0.5814], ["Si", 0.1899, 0.7263, 0.4984], ["Si", 0.6995, 0.9428, 0.9587], ["O", 0.2056, 0.4364, 0.3815], ["O", 0.978, 0.2082, 0.5284], ["O", 0.0909, 0.0533, 0.4264], ["O", 0.9238, 0.4947, 0.1661]]}, "structure_after_r2scan": {"lattice_angstrom": [[12.128, -0.058, 0.304], [-0.058, 11.7, 0.198], [0.304, 0.198, 11.721]], "sites_fractional": [["Si", 0.0299, 0.0046, 0.0834], ["O", 0.2633, 0.9759, 0.3245], ["Si", 0.7992, 0.7439, 0.4012], ["O", 0.1703, 0.9624, 0.7573], ["O", 0.3554, 0.7639, 0.1798], ["O", 0.5789, 0.9854, 0.9619], ["Be", 0.1493, 0.6386, 0.1963], ["O", 0.1963, 0.7653, 0.629], ["O", 0.4715, 0.6823, 0.8657], ["O", 0.7931, 0.032, 0.9032], ["Si", 0.6461, 0.2677, 0.1545], ["Si", 0.4078, 0.2437, 0.1787], ["O", 0.3127, 0.1473, 0.1893], ["O", 0.6242, 0.5629, 0.6384], ["Si", 0.8936, 0.869, 0.6162], ["Si", 0.7684, 0.6948, 0.9437], ["Si", 0.9665, 0.0833, 0.484], ["O", 0.6049, 0.8009, 0.6355], ["O", 0.6802, 0.0223, 0.3036], ["O", 0.3761, 0.3507, 0.2566], ["Si", 0.6557, 0.929, 0.6483], ["Si", 0.877, 0.2051, 0.1161], ["O", 0.6652, 0.6046, 0.9412], ["Si", 0.68, 0.9097, 0.233], ["O", 0.2935, 0.4319, 0.966], ["O", 0.1476, 0.7574, 0.1204], ["O", 0.3004, 0.7785, 0.9574], ["O", 0.5851, 0.9997, 0.7392], ["O", 0.2281, 0.5541, 0.1481], ["O", 0.9718, 0.8754, 0.0998], ["O", 0.272, 0.6205, 0.8029], ["Si", 0.273, 0.8113, 0.086], ["O", 0.7406, 0.9191, 0.1027], ["O", 0.3323, 0.2615, 0.714], ["O", 0.7161, 0.8192, 0.9096], ["Si", 0.1974, 0.29, 0.74], ["O", 0.2831, 0.9475, 0.098], ["O", 0.4724, 0.5226, 0.0356], ["O", 0.1189, 0.544, 0.9591], ["O", 0.946, 0.2574, 0.2203], ["O", 0.9651, 0.7885, 0.6943], ["Si", 0.7054, 0.332, 0.3865], ["Si", 0.7176, 0.0755, 0.4218], ["O", 0.8394, 0.6166, 0.3555], ["O", 0.8684, 0.3734, 0.6316], ["Si", 0.6203, 0.3172, 0.8958], ["Si", 0.1062, 0.5149, 0.4116], ["Si", 0.1574, 0.5458, 0.8244], ["O", 0.004, 0.437, 0.4551], ["Be", 0.6354, 0.446, 0.5861], ["Be", 0.3296, 0.1603, 0.8043], ["Si", 0.1025, 0.0543, 0.8345], ["O", 0.7995, 0.171, 0.716], ["O", 0.4029, 0.494, 0.4263], ["O", 0.909, 0.3165, 0.0313], ["O", 0.5437, 0.7213, 0.0766], ["O", 0.6834, 0.6833, 0.458], ["O", 0.7474, 0.1794, 0.1408], ["Be", 0.8491, 0.8301, 0.1026], ["O", 0.1039, 0.0034, 0.9654], ["O", 0.5943, 0.1869, 0.8661], ["Si", 0.4853, 0.7512, 0.197], ["Be", 0.8585, 0.0974, 0.8042], ["O", 0.1877, 0.1726, 0.8308], ["O", 0.4164, 0.2894, 0.0483], ["O", 0.0665, 0.5989, 0.3022], ["Be", 0.289, 0.2584, 0.5803], ["Be", 0.0502, 0.7864, 0.0317], ["O", 0.4741, 0.6761, 0.5266], ["Si", 0.5371, 0.0638, 0.8531], ["Si", 0.4145, 0.6303, 0.4177], ["O", 0.852, 0.0694, 0.4165], ["O", 0.6621, 0.9948, 0.5239], ["O", 0.8657, 0.804, 0.4959], ["O", 0.1101, 0.0401, 0.1825], ["Si", 0.1917, 0.4738, 0.0501], ["O", 0.6372, 0.3327, 0.0323], ["Si", 0.1815, 0.959, 0.4368], ["O", 0.036, 0.7676, 0.9088], ["Si", 0.2426, 0.0306, 0.1989], ["Si", 0.3322, 0.3863, 0.383], ["O", 0.6595, 0.3274, 0.626], ["O", 0.1643, 0.2702, 0.6133], ["O", 0.1233, 0.6036, 0.5115], ["O", 0.5557, 0.8624, 0.2339], ["O", 0.8578, 0.6567, 0.8463], ["Si", 0.4234, 0.41, 0.9784], ["O", 0.1278, 0.8298, 0.4347], ["Si", 0.5377, 0.6314, 0.9745], ["Be", 0.9407, 0.5642, 0.2784], ["O", 0.986, 0.0911, 0.7985], ["Si", 0.5938, 0.6799, 0.5781], ["O", 0.9275, 0.0867, 0.0783], ["Si", 0.3483, 0.7278, 0.8386], ["O", 0.2555, 0.9637, 0.5516], ["O", 0.6664, 0.2028, 0.424], ["O", 0.7319, 0.3574, 0.8253], ["O", 0.0567, 0.6022, 0.76], ["Si", 0.2445, 0.8852, 0.6726], ["O", 0.8251, 0.7126, 0.0637], ["O", 0.1691, 0.4134, 0.7859], ["Si", 0.7647, 0.3008, 0.7011], ["O", 0.3451, 0.2799, 0.4679], ["O", 0.4913, 0.66, 0.3027], ["O", 0.5328, 0.2004, 0.199], ["O", 0.6593, 0.4532, 0.444], ["Si", 0.9798, 0.7052, 0.8068], ["O", 0.7808, 0.9045, 0.6826], ["O", 0.6779, 0.3553, 0.2535], ["O", 0.4064, 0.0765, 0.8493], ["Be", 0.7233, 0.562, 0.4088], ["O", 0.2986, 0.6983, 0.4217], ["O", 0.3484, 0.834, 0.7429], ["Si", 0.9218, 0.3386, 0.5093], ["O", 0.8331, 0.3407, 0.4102], ["O", 0.1122, 0.3703, 0.1031], ["O", 0.5077, 0.3896, 0.8691], ["O", 0.771, 0.8221, 0.2904], ["Si", 0.9802, 0.3708, 0.1355], ["O", 0.9606, 0.9851, 0.5846], ["Si", 0.1872, 0.7241, 0.5005], ["Si", 0.7071, 0.9454, 0.9607], ["O", 0.208, 0.4371, 0.3752], ["O", 0.9742, 0.2136, 0.5172], ["O", 0.0852, 0.0524, 0.4219], ["O", 0.9329, 0.4869, 0.1826]]}, "run_times": ["r²SCAN and HSE06 on the channel's crystal in our DFT code (8 atoms): 26 s on 16 vCPUs (Intel Xeon).", "melt, quench and vibrations of the glass with PET-MAD, 6 runs (126 atoms): 2,245 to 2,468 s each on 4 vCPUs (AMD EPYC).", "r²SCAN relaxation of the glass in our DFT code, 6 runs (126 atoms): 110 to 371 s each on 16 vCPUs (AMD EPYC).", "levels of the glass in our DFT code, once with HSE06 and twice with dielectric-dependent PBE0, 6 runs (126 atoms): 200 to 376 s each on 16 vCPUs (AMD EPYC, Intel Xeon).", "melt and quench of the insulator on the channel with PET-MAD, 10 runs (230 atoms): 702 to 1,488 s each on 16 vCPUs (AMD EPYC, Intel Xeon).", "r²SCAN relaxation of the stack in our DFT code, 10 runs (230 atoms): 87 to 315 s each on 16 vCPUs (AMD EPYC, Intel Xeon)."]}